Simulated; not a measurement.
{"formula": "CuAuGa2Se4", "space_group": "I-4", "property": "refractive index and optical absorption", "method": {"name": "r²SCAN by independent particles, moved to HSE06's gap, without excitons, local fields, phonons or spin–orbit coupling", "program": "dft", "known_error": "In our tests on 54 crystals with direct gaps over 1.2 eV, it missed the refractive index measured below the gap by 3% on average, while Abbe numbers were about a quarter too high, and absorption near the edge was often only half the measured."}, "notes": ["The onsets share the error of HSE06's gap. In our tests on 80 compounds of Cu or Ag, HSE06 missed the measured gap by 0.35 eV on average, and was usually too narrow.", "The remaining notes are on the crystal's structure and ground state.", "The ground state's two gaps alone don't show whether spin–orbit coupling has inverted the bands.", "r²SCAN puts Cu's and Ag's filled d levels too high, so such a compound's gap is typically 0.6 to 1.1 eV too narrow, and can close."], "caution": "Some of these results are doubtful; see the notes after them.", "values": {"refractive_index_at_long_wavelengths": 3.06, "electronic_permittivity": 9.38, "refractive_index_at_589_nm": 3.3, "refractive_index_at_589_nm_by_polarisation": {"across c": 3.33, "along c": 3.23}, "birefringence_at_long_wavelengths": 0.0, "birefringence_at_589_nm": 0.1, "abbe_number": null, "onset_of_direct_absorption_at_1_per_μm_eV": 0.92, "onset_above_band_gap_eV": 0.06, "onset_of_direct_absorption_at_10_per_μm_eV": 2.2, "direct_absorption_at_589_nm_per_μm": 8.9, "efficiency_of_an_ideal_solar_cell_0.5_μm_thick_by_direct_absorption_percent": 26.7}, "structure": {"cell": {"a": 5.749, "c": 11.203}, "sites": [["Cu", "2a", 0, 0, 0], ["Au", "2c", 0, 0.5, 0.25], ["Ga", "2b", 0, 0, 0.5], ["Ga", "2d", 0, 0.5, 0.75], ["Se", "8g", 0.2363, 0.2606, 0.8811]], "relaxed_in": "r²SCAN", "starting_structure": "a calculated one from the Open Quantum Materials Database"}, "ground_state": {"method": "r²SCAN", "program": "dft", "energy_above_hull_meV_per_atom": 50, "magnetic_order": "none"}, "notes_on_the_results": {"notes": ["Every transition is moved up by 0.70 eV, which makes the least direct gap 0.86 eV, as in HSE06. That is also its band gap.", "The transition across r²SCAN's least direct gap, at Γ, is allowed: its Kane energy 2|p|²/m is 2.11 eV, as a mean over polarisations (0.00 across c and 6.3 along c). Another strong transition lies only 0.12 eV higher, and isn't counted.", "Some polarisation reaches 1 per μm at 0.86 eV, and at 0.99 eV all of them do, a spread of 0.13 eV. By axis, it is first reached at 0.99 eV across c and 0.86 eV along c.", "Up to 8 eV, the mean ε₂, smoothed by 0.1 eV, has peaks of 8.4 at 2.8 eV, 8.7 at 5.0 eV and 8.5 at 7.1 eV.", "Light of 589 nm lies above the direct gap, so the index there is the real part of a complex one, which we haven't tested and which can change fast with the wavelength. The mean index rises by 0.3951 from 656 to 486 nm, for an Abbe number of 5.8, which doesn't count, since the crystal absorbs at or near those wavelengths.", "Sunlight (AM1.5G) offers 52.2 mA/cm² above the band gap of 0.86 eV, of which a film 500 nm thick on a mirror, with no reflection at its front, absorbs 50.6. With only the radiative loss of a perfect absorber with that gap, a film's efficiency would be 26.7%. That is as uncertain as the absorption near the edge.", "The shift exceeds the gap that it corrects, so the strength of the absorption near the edge is uncertain. If p, d or f levels of Au form a band edge, spin–orbit coupling mixes them, which can shrink the spread between polarisations.", "Spin–orbit coupling, which is left out, narrows the least direct gap by 0.07 eV, and may move the onsets by as much."]}, "run_times": {"this_property": ["HSE06 single point with band energies, 2 runs (8 atoms, 75 k-points): 36 s (bands at 3 k-points) and 37 s (bands at 2 k-points) on 16 vCPUs (AMD EPYC).", "HSE06 single point (8 atoms, 75 k-points): 52 s on 16 vCPUs (AMD EPYC).", "r²SCAN single point with independent-particle optics, 2 runs (8 atoms, 6×6×6 k-mesh): 29 s (1 k-point for the optics, 11 empty bands) and 4.5 min (35 empty bands, k·p interpolation between the k-points) on 4 vCPUs (AMD EPYC).", "Together these used 53 vCPU-minutes."]}}